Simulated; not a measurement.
{"formula": "La2Pt4Zn3Ga", "space_group": "P-4m2", "property": "Bader charges", "method": {"name": "r²SCAN, with Bader's analysis of the density", "program": "our DFT code", "known_error": "In our tests on over 100 crystals, our DFT code's and VASP's mean charges of an element differed by 0.01 e in the median, and by about 0.3 e at most, in perchlorates, where our DFT code's match a calculation with all the electrons."}, "notes": ["Sites are numbered by element in the order of the structure's list, and are given only where an element's atoms differ by 0.05 e or more.", "A Bader charge is not an oxidation state: in a salt it's usually smaller, and in an alloy it also counts how the atoms share the space.", "Our own script averages the atoms' charges, and gives any maximum of the density on a bond between two like atoms of a non-metal or metalloid to those atoms.", "Electrons between the atoms, as in an electride, count as an atom's unless the density has a maximum there.", "The values leave out spin–orbit coupling."], "values": {"mean_charges_e": {"La": 1.69, "Pt": -1.19, "Zn": 0.31, "Ga": 0.43}, "charges_of_unlike_sites_e": {"Pt1": -0.9, "Pt2": -0.91, "Pt3": -1.46, "Zn1": 0.35, "Zn2": 0.29}, "mean_basin_volumes_Å3": {"La": 21.2, "Pt": 24.0, "Zn": 13.2, "Ga": 14.7}}, "structure": {"cell": {"a": 4.276, "c": 10.535}, "sites": [["La", "2g", 0, 0.5, 0.2446], ["Pt", "1a", 0, 0, 0], ["Pt", "1b", 0.5, 0.5, 0], ["Pt", "2g", 0, 0.5, 0.6325], ["Zn", "1c", 0.5, 0.5, 0.5], ["Zn", "2g", 0, 0.5, 0.8705], ["Ga", "1d", 0, 0, 0.5]], "relaxed_in": "r²SCAN", "starting_structure": "a calculated one from the Alexandria database"}, "ground_state": {"method": "r²SCAN", "program": "our DFT code", "energy_above_hull_meV_per_atom": 25, "magnetic_order": "none"}, "run_times": {"this_property": ["Our DFT code, r²SCAN single point with Bader charges (10 atoms, 432 k-points): 45 s on 4 vCPUs (AMD EPYC)."]}}